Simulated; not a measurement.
{"kind": "a ferroelectric domain wall's energy and its barrier to moving", "material": "AlN", "phase": "wurtzite (P6₃mc), whose non-polar parent has flat hexagonal layers. That phase is assumed, and needn't be the stable one, nor switch in practice", "condition": "a bulk crystal strained across its polar axis, by −2% in both directions, with c relaxed, as in a film", "wall": "180° wall on (31-40), an IDB* with a kink every 3½ cells, whose step moves those kinks", "method": "Plane-wave PAW DFT at 0 K, with no applied field and no zero-point energy, in our DFT code, whose builds are named with the runs below. The main method is r²SCAN+rVV10, on whose forces the structures were relaxed. The periodic cell has 140 sites and two walls, and is 26 Å long. Its first two vectors are the single domain's, and its third was free, under that domain's own stress, so that the energies are enthalpies. The two domains were joined at a plane and relaxed, from 3 starts. The learned potential PET-MAD then relaxed 15 shaken or shifted copies of one wall, and found no other low form that passed our tests. The step is a climbing elastic band of 7 images, on which one wall moves by 0.73 Å to its next like place, everywhere at once. PET-MAD relaxed 4 starting paths, and DFT 2 of them, with steps that the potential proposed. All that was done again in r²SCAN and PBEsol, each from its own relaxed crystal. The values in LDA and HSE06 are single points on the main method's structures, stretched to each one's own lattice, which tend to agree better than separate relaxations would. Our DFT code's energies are on a 4×2×1 k-mesh through Γ, where the relaxations had it shifted, at a cutoff of 540 eV (510 in HSE06). Its search for lower electronic states was on for each of those points, which were closed shells, without spin. A real wall moves far more easily, by small nuclei and with the help of heat.", "numerical_checks": "In a few early wurtzites and PbTiO₃, VASP's wall energies and barriers on the same structures lay within 3% of these. In 19 walls a search three times as wide changed no energy by over 0.1%, and lowered no barrier by over 3.4 mJ/m² (7%). In short cells of 17 wurtzites and PbTiO₃ the RPA's wall energies lay 3 to 14% over r²SCAN's, and its barriers within 9%. In AgI, CuI and CuBr its energies were 25 to 290% higher, and its barriers up to 41%. In nine fluorites its energies lay within 3%, but for the Pbca wall's, which were about 10 mJ/m² (35 to 71%) lower, and its barriers were up to 54% higher. In longer cells GaN's values moved by under 1%, and the energy and barrier of PbTiO₃'s 90° wall by 1.5 and 11%.", "series": ["The 180° wall on (31-40), an IDB* with a kink every 3½ cells, whose step moves those kinks, in bulk AlN that is strained across its polar axis, changing the biaxial strain"], "lab_check": "No measured barrier or binding energy was found, nor any directly measured wall energy, so those are unchecked. The main method met five of six marks on walls' structure and gap, which were set beforehand. At GaN's (10-10) wall one domain's Ga layers lie 7.5 pm along c from the other's N layers, against a measured 8 ± 1 (7% less), and the wall expands by 4.7 pm, against 0 ± 4, which is the miss (1.7% of the planes' spacing; Labat et al., doi:10.1021/acsnano.5b03857). That plane is lower than (11-20), as is seen. The gap there is unchanged within 0.4%, where luminescence suggests a fall of 0.55% (arXiv:1607.04036). That met its mark only barely, so small changes of a gap shouldn't be trusted. In GaN with 31% Sc, the steps between facing columns are 2% larger for the metals, and 15% smaller for N, than those imaged in a film that its authors modelled at that share (arXiv:2312.08645).", "wall_energy_mJ_per_m2": {"r²SCAN+rVV10": 314.0, "r²SCAN": 298.2, "PBEsol": 310.7, "LDA": 327.2, "HSE06": 303.4}, "barrier_to_one_step_mJ_per_m2": {"r²SCAN+rVV10": 181.8, "r²SCAN": 181.0, "PBEsol": 167.6, "LDA": 177.2, "HSE06": 179.4}, "agreement": "The methods agree on the sign of the wall's energy, and span 9% of the largest value. The methods agree on the sign of the barrier, and span 8% of the largest value.", "frame": "The wall lies in the xy plane, with the domain A above it and B below, and a step moves it upwards, so that B grows. From the non-polar parent, A's cations are shifted against its anions towards +x, and B's towards −x, and at a 90° wall both towards +z as well. A row is a line of atoms along x.", "in_r²SCAN+rVV10": {"single_domain": {"lattice_Å": {"a": 3.042, "c": 5.026}, "tensile_stress_GPa": {"a": -10.6, "c": 0.0}, "change_of_polarisation_as_the_wall_passes_by_Berry_phases_µC_per_cm2": 289.3}, "expansion_across_the_wall_pm": 3, "offset_of_A's_cation_lattice_from_B's_along_x_and_y_pm": [72, 0], "rows_across_the_wall": {"columns": "element, height above the wall (Å), shift along x (Å) from the middle of its three anions in the basal plane and the two along c", "rows": ["Al -6.0 -0.622", "Al -5.7 -0.622", "Al -5.2 -0.622", "Al -5.0 -0.621", "Al -4.5 -0.625", "Al -4.3 -0.620", "Al -3.8 -0.627", "Al -3.5 -0.623", "Al -3.0 -0.625", "Al -2.8 -0.626", "Al -2.3 -0.628", "Al -2.1 -0.627", "Al -1.6 -0.508", "Al -1.3 -0.629", "Al -0.9 -0.510", "Al -0.6 -0.510", "Al -0.1 -0.511", "Al 0.1 0.511", "Al 0.6 0.510", "Al 0.9 0.510", "Al 1.3 0.629", "Al 1.6 0.508", "Al 2.1 0.627", "Al 2.3 0.629", "Al 2.8 0.626", "Al 3.0 0.625", "Al 3.5 0.623", "Al 3.8 0.627", "Al 4.3 0.620", "Al 4.5 0.625", "Al 5.0 0.620", "Al 5.2 0.622", "Al 5.7 0.622", "Al 6.0 0.622", "Al 6.5 0.622"]}, "bonds_and_charges": {"about": "An ion's neighbours are the counter-ions within 1.27 times the mean of its three shortest bonds.", "in_a_domain": {"Al": {"ions_by_number_of_neighbours": {"4": 2}, "shortest_mean_longest_bond_Å": [1.863, 1.87, 1.891], "least_and_most_Bader_charge": [2.5, 2.5]}, "N": {"least_and_most_Bader_charge": [-2.5, -2.5]}}, "within_2.9_Å_of_the_wall": {"Al": {"ions_by_number_of_neighbours": {"4": 16}, "shortest_mean_longest_bond_Å": [1.828, 1.861, 1.91], "least_and_most_Bader_charge": [2.5, 2.51]}, "N": {"least_and_most_Bader_charge": [-2.51, -2.5]}}, "the_same_at_the_top_of_the_step": {"Al": {"ions_by_number_of_neighbours": {"3": 1, "4": 15}, "shortest_mean_longest_bond_Å": [1.81, 1.859, 1.951], "least_and_most_Bader_charge": [2.49, 2.51]}, "N": {"least_and_most_Bader_charge": [-2.52, -2.48]}}}, "step": {"wall's_area_in_the_cell_Å2": 55.1, "images'_energies_meV": [0, 256, 555, 625, 493, 625, 557, 254, 0], "share_of_the_step's_dipole_by_formal_charges": [0.0, 0.12, 0.24, 0.32, 0.5, 0.68, 0.76, 0.88, 1.0], "furthest_move": "Al, by 0.71 Å", "order": "The cell's 2 moving rows go one after another.", "field_that_would_tilt_every_image_below_the_start_to_first_order_MV_per_cm": 32.0}}, "in_r²SCAN": {"lattice_Å": {"a": 3.045, "c": 5.031}, "tensile_stress_GPa": {"a": -10.6, "c": 0.0}, "change_of_polarisation_as_the_wall_passes_by_Berry_phases_µC_per_cm2": 288.5}, "in_PBEsol": {"lattice_Å": {"a": 3.051, "c": 5.04}, "tensile_stress_GPa": {"a": -9.8, "c": 0.0}, "change_of_polarisation_as_the_wall_passes_by_Berry_phases_µC_per_cm2": 287.4}, "band_edges": {"about": "On the k-mesh, with the potentials lined up in the middles of the domains.", "r²SCAN+rVV10": {"gap_of_a_single_domain_eV": 5.264, "gap_of_the_cell_with_walls_eV": 5.18, "shifts_of_its_valence_and_conduction_edges_eV": [0.06, -0.02]}, "HSE06": {"gap_of_a_single_domain_eV": 6.022, "gap_of_the_cell_with_walls_eV": 5.925, "shifts_of_its_valence_and_conduction_edges_eV": [0.08, -0.02]}}, "structure_in_r²SCAN+rVV10": {"about": "The atoms within 5.5 Å of the plane where the domains were joined, in Å.", "cell": [[5.026, 0.0, 0.0], [0.0, 10.967, 0.0], [0.0, 6.322, 25.632]], "atoms": ["Al 2.073 4.972 -5.253", "N 0.182 4.972 -5.253", "Al -0.439 0.332 -5.004", "N 2.695 0.333 -5.004", "Al 2.072 2.022 -4.525", "N 0.182 2.022 -4.523", "Al -0.438 8.345 -4.273", "N 2.695 8.344 -4.274", "Al 2.070 -0.936 -3.794", "N 0.182 -0.935 -3.789", "Al -0.440 5.393 -3.549", "N 2.695 5.390 -3.548", "Al 2.071 7.076 -3.061", "N 0.181 7.077 -3.056", "Al -0.442 2.439 -2.814", "N 2.701 2.445 -2.820", "Al 2.069 4.124 -2.327", "N 0.187 4.122 -2.332", "Al -0.444 -0.512 -2.077", "N 2.705 -0.514 -2.087", "Al 2.083 1.166 -1.639", "N 0.173 1.166 -1.633", "Al -0.445 7.507 -1.345", "N 2.704 7.502 -1.353", "Al 2.083 9.180 -0.901", "N 0.175 9.182 -0.896", "Al -0.433 4.583 -0.649", "N 2.690 4.571 -0.648", "Al 2.080 6.226 -0.165", "N 0.178 6.236 -0.160", "Al 0.274 1.607 0.166", "N 2.176 1.597 0.161", "Al 2.788 3.250 0.649", "N -0.335 3.262 0.647", "Al 0.271 9.620 0.902", "N 2.180 9.617 0.897", "Al 2.800 0.325 1.345", "N -0.350 0.331 1.354", "Al 0.272 6.667 1.640", "N 2.182 6.667 1.633", "Al 2.799 8.345 2.079", "N -0.350 8.347 2.089", "Al 0.286 3.709 2.326", "N 2.167 3.711 2.331", "Al 2.797 5.394 2.813", "N -0.346 5.388 2.819", "Al 0.283 0.757 3.061", "N 2.173 0.755 3.056", "Al 2.794 2.440 3.548", "N -0.340 2.443 3.547", "Al 0.284 8.769 3.796", "N 2.173 8.768 3.791", "Al 2.793 10.455 4.274", "N -0.341 10.456 4.276", "Al 0.283 5.812 4.525", "N 2.172 5.812 4.522", "Al 2.793 7.501 5.006", "N -0.341 7.500 5.006", "Al 0.281 2.861 5.252", "N 2.172 2.861 5.252"]}, "run_times": ["r²SCAN+rVV10 relaxation of the unit cell in our DFT code, with starts or steps proposed by the learned potential PET-MAD, and its Berry phases, 2 runs (4 atoms): 26 to 32 s each on 8 vCPUs (AMD EPYC).", "r²SCAN+rVV10 relaxations and elastic bands of a clean wall in our DFT code, with starts or steps proposed by the learned potential PET-MAD (140 atoms): 1,579 s on 8 vCPUs (AMD EPYC).", "r²SCAN+rVV10 single points in our DFT code, with a search for lower electronic states (140 atoms): 107 s on 8 vCPUs (AMD EPYC).", "LDA relaxation of the unit cell in our DFT code, with starts or steps proposed by the learned potential PET-MAD, and its Berry phases, 2 runs (4 atoms): 17 to 25 s each on 8 vCPUs (AMD EPYC).", "LDA single points in our DFT code, with a search for lower electronic states (140 atoms): 69 s on 8 vCPUs (AMD EPYC).", "HSE06 relaxation of the unit cell in our DFT code, with starts or steps proposed by the learned potential PET-MAD, 2 runs (4 atoms): 19 to 24 s each on 8 vCPUs (AMD EPYC).", "HSE06 single points in our DFT code, with a search for lower electronic states (140 atoms): 35 s on one H200.", "r²SCAN relaxation of the unit cell in our DFT code, with starts or steps proposed by the learned potential PET-MAD, and its Berry phases, 2 runs (4 atoms): 22 to 27 s each on 8 vCPUs (AMD EPYC).", "r²SCAN relaxations and elastic bands of a clean wall in our DFT code, with starts or steps proposed by the learned potential PET-MAD (140 atoms): 1,633 s on 8 vCPUs (AMD EPYC).", "r²SCAN single points in our DFT code, with a search for lower electronic states (140 atoms): 100 s on 8 vCPUs (AMD EPYC).", "PBEsol relaxation of the unit cell in our DFT code, with starts or steps proposed by the learned potential PET-MAD, and its Berry phases, 2 runs (4 atoms): 20 to 27 s each on 8 vCPUs (AMD EPYC).", "PBEsol relaxations and elastic bands of a clean wall in our DFT code, with starts or steps proposed by the learned potential PET-MAD (140 atoms): 1,517 s on 8 vCPUs (AMD EPYC).", "PBEsol single points in our DFT code, with a search for lower electronic states (140 atoms): 59 s on 8 vCPUs (AMD EPYC)."]}